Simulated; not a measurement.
{"formula": "CsLiCl2", "space_group": "P4/nmm", "property": "electric field gradients and quadrupole couplings", "method": {"name": "r²SCAN+rVV10", "program": "dft", "known_error": "In our tests on 74 crystals, 83 quadrupole couplings of various elements lay typically 10% from the measured ones, and within 25% four times in five, though small ones can be far off."}, "notes": ["The gradients are for atoms at rest. Vzz is the tensor's principal value of largest size. A coupling is the size of eQVzz/h, for the isotope's tabulated quadrupole moment Q (Stone, IAEA, INDC(NDS)-0833, 2021). A site's number counts its element's sites in the structure's order.", "The remaining notes are on the crystal's structure and ground state.", "The gap of a halide in r²SCAN+rVV10 is typically 25 to 35% too narrow, by our tests."], "values": {"sites": {"Cs": {"Vzz_1e21_V_per_m2": 3.85, "asymmetry": 0.0, "isotope": "133Cs", "quadrupole_coupling_size_MHz": 0.319, "highest_NQR_line_MHz": 0.068}, "Li": {"Vzz_1e21_V_per_m2": -0.006, "asymmetry": 0.0, "isotope": "7Li", "quadrupole_coupling_size_MHz": 0.0055, "highest_NQR_line_MHz": 0.0027}, "Cl1": {"Vzz_1e21_V_per_m2": -0.91, "asymmetry": 0.0, "Vzz_axis": "along c", "isotope": "35Cl", "quadrupole_coupling_size_MHz": 1.8, "highest_NQR_line_MHz": 0.902}, "Cl2": {"Vzz_1e21_V_per_m2": 1.97, "asymmetry": 0.0, "Vzz_axis": "along c (towards a neighbouring Li)", "isotope": "35Cl", "quadrupole_coupling_size_MHz": 3.89, "highest_NQR_line_MHz": 1.95}}}, "structure": {"origin_choice": 2, "cell": {"a": 4.866, "c": 9.348}, "sites": [["Cs", "2c", 0.25, 0.25, 0.3018], ["Li", "2c", 0.25, 0.25, 0.919], ["Cl", "2a", 0.75, 0.25, 0], ["Cl", "2c", 0.25, 0.25, 0.6695]], "relaxed_in": "r²SCAN+rVV10", "starting_structure": "a calculated one from the Materials Project"}, "ground_state": {"method": "r²SCAN+rVV10", "program": "dft", "energy_above_hull_meV_per_atom": 3, "magnetic_order": "none"}, "notes_on_the_results": {"notes": ["By Löwdin's projections, Cl1's p orbital along the axis of Vzz holds 1.88 electrons, and the two across it 1.89 each on average; Cl2's p orbital along the axis of Vzz holds 1.85 electrons, and the two across it 1.84 each on average. These counts move charge from anions to cations, so they compare only between sites with like neighbours, and to about 0.03 electron. In our tests an imbalance of under 0.2 electron followed the gradient poorly."]}, "run_times": {"this_property": ["r²SCAN+rVV10 single point with electric field gradients (8 atoms, 192 k-points): 7 s on 4 vCPUs (AMD EPYC).", "r²SCAN+rVV10 single point (8 atoms, 192 k-points): 9 s on 4 vCPUs (AMD EPYC).", "Together these used 64 vCPU-seconds."]}}